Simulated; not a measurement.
{"formula": "Cs2NaIrH6", "space_group": "P-3m1", "property": "electric field gradients and quadrupole couplings", "method": {"name": "r²SCAN", "program": "dft", "known_error": "These runs use's own PAW data, which differ from the ground state's."}, "notes": ["The gradients are for atoms at rest. Vzz is the tensor's principal value of largest size. A coupling is the size of eQVzz/h, for the isotope's tabulated quadrupole moment Q (Stone, IAEA, INDC(NDS)-0833, 2021).", "Spin–orbit coupling is left out, which can move the gradients at and beside Ir. In our tests it moved some heavy elements' by next to nothing, and Bi's in Bi₂Se₃ by over half.", "Our tests had no ²H.", "The remaining notes are on the crystal's structure and ground state.", "The gap in r²SCAN is typically 20 to 30% too narrow, by our tests.", "With spin–orbit coupling a gap in r²SCAN is usually too narrow, so it needn't be nearer the real one than the gap without."], "structure": {"cell": {"a": 6.338, "c": 5.601}, "sites": [["Cs", "2d", "1/3", "2/3", 0.2954], ["Na", "1a", 0, 0, 0], ["Ir", "1b", 0, 0, 0.5], ["H", "6i", 0.1269, 0.8731, 0.6694]], "relaxed_in": "r²SCAN", "starting_structure": "a guess, made by putting other elements into another crystal's structure, and relaxing or resizing it with learned potentials"}, "values": {"sites": {"Cs": {"Vzz_1e21_V_per_m2": 11.2, "asymmetry": 0.0, "isotope": "133Cs", "quadrupole_coupling_size_MHz": 0.929, "highest_NQR_line_MHz": 0.199}, "Na": {"Vzz_1e21_V_per_m2": -3.96, "asymmetry": 0.0, "isotope": "23Na", "quadrupole_coupling_size_MHz": 9.95, "highest_NQR_line_MHz": 4.97}, "Ir": {"Vzz_1e21_V_per_m2": 5.37, "asymmetry": 0.0, "Vzz_axis": "along c", "isotope": "191Ir", "quadrupole_coupling_size_MHz": 106, "highest_NQR_line_MHz": 53.0}, "H": {"Vzz_1e21_V_per_m2": 1.13, "asymmetry": 0.1, "isotope": "2H", "quadrupole_coupling_size_MHz": 0.078, "highest_NQR_line_MHz": 0.061}}}, "ground_state": {"method": "r²SCAN", "program": "dft", "energy_above_hull_meV_per_atom": 0, "magnetic_order": "none"}, "notes_on_the_results": {"notes": ["By Löwdin's projections in the DFT code, Ir's d orbitals hold 8.05 electrons, and dxy + dx²−y² − (dxz + dyz)/2 − dz² is −0.03, with z along the axis of Vzz. These counts move charge from anions to cations, so they compare only between sites with like neighbours, and to about 0.03 electron. A positive imbalance makes Vzz more positive, but uneven p orbitals, which aren't counted, often outweigh it.", "The gradient at Ir is less sure than the known error says."]}, "run_times": {"this_property": ["r²SCAN single point with electric field gradients (10 atoms, 243 k-points): 12 s on 4 vCPUs (Intel Xeon).", "r²SCAN single point (10 atoms, 243 k-points): 12 s on 4 vCPUs (Intel Xeon).", "Together these used 96 vCPU-seconds."]}}